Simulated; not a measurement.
{"formula": "Na2WO4", "space_group": "Fd-3m", "property": "relaxed structure and ground state", "method": {"name": "PBE+U (U = 6.2 eV on W)", "program": "dft", "in_general": "The crystal is relaxed with density functional theory in a plane-wave PAW code, using PBE+U, with spin. That is PBE, a GGA functional, with Dudarev's U of 2.4 eV on V, 2.8 eV on Cr, 3.9 eV on Mn, 3.5 eV on Fe, 3.32 eV on Co, 6.2 eV on Ni, 4.38 eV on Mo and 6.2 eV on W. DFT starts from a learned potential's guess (PET-MAD or PET-OMat) where that lies near the starting structure, and from the starting structure too where the guess goes far. A few collinear magnetic orders are tried wherever a moment survives, and the relaxation keeps the starting symmetry unless such an order, or an order of the orbitals, lowers it. All this is at 0 K, for perfectly ordered crystals, without zero-point energy, spin–orbit coupling or long-range dispersion forces. Each U acts on the metal's d orbitals, made orthogonal to its neighbours' orbitals. The values are those that Wang et al. use (2021, Sci. Rep. 11, 15496), but we refitted V's, Cr's and Fe's to measured enthalpies, since theirs act on other orbitals and are too strong on these. With a U the d electrons can settle in several states, so the DFT code searches for the lowest within the cell. Where its orbitals have less symmetry than the crystal, the atoms are free to follow.", "caveats": ["The reference energies of O₂, F₂, Cl₂ and each metal with a U, and most values of U, were fitted to measured formation enthalpies, which may have included this crystal's."]}, "structure": {"origin_choice": 2, "cell": {"a": 9.251}, "sites": [["Na", "16c", 0, 0, 0], ["W", "8b", 0.375, 0.375, 0.375], ["O", "32e", 0.2626, 0.2626, 0.2626]], "relaxed_in": "PBE+U (U = 6.2 eV on W)", "starting_structure": "a measured one from the Crystallography Open Database", "before_relaxation": {"space_group": "Fd-3m", "origin_choice": 2, "cell": {"a": 9.13}, "sites": [["Na", "16c", 0, 0, 0], ["W", "8b", 0.375, 0.375, 0.375], ["O", "32e", 0.2622, 0.2622, 0.2622]]}}, "values": {"volume_Å3_per_atom": 14.14, "density_g_per_cm3": 4.93, "formation_energy_eV_per_atom": -2.255, "band_gap_eV": 4.83, "least_direct_gap_eV": 4.83, "magnetic_order": "none"}, "measured": ["Measured at 298 K: a = 9.130 Å (Fortes, Acta Crystallographica E, 2015; COD 2240656). The relaxed volume is 4.0% larger. In the measured cell, the relaxed fractional coordinates put every atom within 0.01 Å of its measured place."], "notes_on_the_results": {"notes": ["Relaxed Na₂WO₄: space group Fd-3m, 14 atoms in the primitive cell, 14.14 Å³ per atom, 4.93 g/cm³", "Neighbours: Na has 6 O at 2.44 Å [NaO₆ octahedron, angles 85 to 95°]. W has 4 O at 1.80 Å [WO₄ tetrahedron]. O has 1 W at 1.80 Å and 3 Na at 2.44 Å. The shortest Na–Na distance is 3.27 Å and Na–W 3.84 Å.", "Formation energy: −2.255 eV per atom, from bcc Na (space group Im-3m), W's fitted energy and O₂'s fitted energy.", "Magnetism: no moments survive from a start with parallel spins.", "Occupations of the d shells' natural orbitals, out of 1 for each spin, with U = 6.2 eV on W: W, 0.37 × 5 in both spins.", "Band gap (PBE+U): 4.83 eV, direct, at Γ."]}, "run_times": {"this_calculation": ["PBE+U single point, 2 runs (14 atoms): 6 s (6×6×6 k-mesh) and 9 s (4×4×4 k-mesh, spin-polarised) on 4 vCPUs (Intel Xeon).", "PBE+U relaxation (14 atoms, 4×4×4 k-mesh, 5 steps): 9 s on 4 vCPUs (AMD EPYC).", "PBE+U single point with band energies, 2 runs (14 atoms, 6×6×6 k-mesh): 4 s (bands at 2 k-points) and 10 s (bands at 32 k-points) on 4 vCPUs.", "Together these used 2.5 vCPU-minutes."]}}